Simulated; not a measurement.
{"formula": "FeSiB", "space_group": "C2/m", "property": "altermagnetism and spin splitting", "method": {"name": "r²SCAN", "program": "dft", "known_error": "Its classing of a given order agreed with a second analysis for all 137 antiferromagnets in our tests, so it is as sure as the calculated order and structure."}, "notes": ["The remaining notes are on the crystal's structure and ground state.", "r²SCAN puts the magnetic metals Cr, Fe and Co too low in energy beside many of their compounds, so one that has been made can seem unstable, most of all where that element is among its competing phases.", "r²SCAN can give a metal moments that are too large, or that the real one lacks, and can choose the wrong order."], "structure": {"cell": {"a": 7.061, "b": 3.176, "c": 5.625, "beta": 108.1}, "sites": [["Fe", "4i", 0.2298, 0, 0.3133], ["Si", "4i", 0.1142, 0, 0.8685], ["B", "4i", 0.4597, 0, 0.6346]], "relaxed_in": "r²SCAN", "starting_structure": "a calculated one from the Alexandria database"}, "values": {"is_altermagnet": false, "largest_spin_moment_within_a_sphere_μB": 1.08}, "ground_state": {"method": "r²SCAN", "program": "dft", "energy_above_hull_meV_per_atom": 58, "magnetic_order": "antiferromagnetic"}, "notes_on_the_results": {"notes": ["In the calculated order, spins are parallel out to 3.18 Å, and opposed in all of the Fe–Fe pairs at 3.74 Å and in all at 3.87 Å. The real crystal's pattern can be another.", "It isn't an altermagnet, since a translation takes one spin's atoms to the other's, which makes the two spins' bands the same at every k-point. None of the orders that were searched is one."]}}